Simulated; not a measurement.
{"formula": "CaPaF6", "space_group": "Fm-3m", "property": "orbital make-up of the electronic states", "method": {"name": "r²SCAN, with Löwdin's projections of the states", "program": "our DFT code", "known_error": "In our tests on 61 crystals, our DFT code and VASP agreed within 0.05 eV on a centre and 1 point on a share nine times in ten, but another choice of orbitals often changes a share by 10 to 60% of itself, and typically moves a centre by 0.1 eV, or by 0.3 for an early metal's d and 0.7 for a metal's p."}, "notes": ["Our DFT code projects the states on free atoms' orbitals, made orthogonal by Löwdin's method, and our own script averages over energy, so counts and shares are approximate.", "A shell's centre is the mean energy of the middle 80% of its filled states, over all its element's atoms, and its marks are the means around their 10% and 90% points. Its count includes its share of the bonds, so a formally empty shell has one too.", "What a shell has below the lowest energy that is counted, as in the 2s bands of N, O and F, is left out, so its count can be short.", "Energies are from the valence-band top, and states are counted down to −12 eV. A shell may have gaps between its marks, so its centre is a mean and needn't be a level. Weight in a distant band can pull a mark far out, and the centre too.", "In reality the 5f states of Pa are much changed by spin–orbit coupling and by correlation, which are left out, so their figures are only a rough guide.", "The shares of the highest filled and the lowest empty state are means over any states that are degenerate with them. Those within 0.3 eV can differ, since a flatter band nearby can outweigh that state.", "The rest of the states lies in shells that aren't named, such as most elements' outer s, or in no orbital, as between the atoms. Most metals' empty p shells aren't projected on, so their neighbours' counts and shares take in part of that weight.", "The empty d shell of Ca is projected on for the shares, and not for the counts.", "The d shells of Ca and Pa are wide enough to take in part of the neighbours' states, so their weight in the filled states can be too high.", "The remaining notes are on the crystal's structure and ground state.", "Few compounds of Pa have been made, so a missing competing phase is likelier than usual.", "A partly filled 5f shell has several states in r²SCAN, and a calculation can end in one that is up to 0.1 eV per atom above the lowest, with another gap and another ranking of the magnetic orders.", "r²SCAN puts the filled 5f levels of protactinium too high and the empty ones too low, so the real gap may be much wider than r²SCAN's, as it was by 1.5 to 2 eV in our tests of three dioxides.", "With spin–orbit coupling a gap in r²SCAN is usually too narrow, so it needn't be nearer the real one than the gap without.", "r²SCAN can choose the wrong magnetic order, or give one to a crystal that really has none."], "caution": "The crystal's structure or ground state is in some doubt; see the notes after the results.", "structure": {"cell": {"a": 8.911}, "sites": [["Ca", "4a", 0, 0, 0], ["Pa", "4b", 0.5, 0.5, 0.5], ["F", "24e", 0.2529, 0, 0]], "relaxed_in": "r²SCAN", "starting_structure": "a calculated one from the Open Quantum Materials Database"}, "values": {"filled_shells": {"Pa 6d": {"electrons_per_atom": 1.1, "centre_eV": -7.19, "lower_mark_eV": -8.0, "upper_mark_eV": -6.7}, "Pa 5f": {"electrons_per_atom": 1.7, "centre_eV": -2.57, "lower_mark_eV": -6.7, "upper_mark_eV": 0.0}, "F 2p": {"electrons_per_atom": 5.5, "centre_eV": -6.52, "lower_mark_eV": -7.6, "upper_mark_eV": -5.8}}, "shares_within_0.3_eV_of_the_valence_band_top_percent": {"Pa 5f": 100}, "shares_within_0.3_eV_of_the_conduction_band_bottom_percent": {"Pa 5f": 93, "F 2p": 5, "Ca 3d": 1, "the rest": 2}, "shares_of_the_highest_filled_state_percent": {"Pa 5f": 100}, "shares_of_the_lowest_empty_state_percent": {"Pa 5f": 93, "F 2p": 4, "Ca 3d": 2, "the rest": 1}, "other_spins_edge_below_the_valence_band_top_eV": 5.65, "other_spins_edge_above_the_conduction_band_bottom_eV": 0.03, "top_and_bottom_have_opposite_spins": false}, "ground_state": {"method": "r²SCAN", "program": "our DFT code", "energy_above_hull_meV_per_atom": 46, "magnetic_order": "ferromagnetic", "kind_of_order_is_decided_in_this_method": false}, "notes_on_the_results": {"notes": ["The remaining notes are on the crystal's structure and ground state.", "The ground state's moments on protactinium are the spins alone, without the orbital moments that spin–orbit coupling brings. The real moments on protactinium, and their order, may be quite different, or they may vanish.", "The magnetic order is undecided, since the lowest states are too close to rank with confidence."]}, "run_times": {"this_property": ["Our DFT code, r²SCAN single point with density of states, 2 runs (8 atoms, 5×5×5 k-mesh, 11×11×11 k-mesh for the density of states, spin-polarised): 5 to 12 s each on 16 vCPUs.", "Of these, the runs added for the analysis of the shells (methods run: r²SCAN) used 3.2 vCPU-minutes.", "Of these, the runs added for the analysis of the band edges (methods run: r²SCAN) used 80 vCPU-seconds.", "A calculation may also rest on runs that weren't added for it."]}}